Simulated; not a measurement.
{"formula": "TiTaWRu", "space_group": "P4mm", "property": "relaxed structure and formation energy", "method": {"name": "r²SCAN", "program": "dft", "known_error": "On alloys and other crystals with few anions or none in our tests, it missed measured formation enthalpies by 0.05 eV per atom and volumes by 1.5% on average. Its competing phases and elements may have used any of our builds. Put on one zero, their energies agreed within 0.13 meV per atom in nine of ten, but about one magnetic run in fifty ended in another state."}, "notes": ["A learned potential took the relaxation's first steps, and DFT finished it. No distortion of lower symmetry was looked for, except any that an order of spins or orbitals brings, so the crystal may be unstable against one.", "The values with spin–orbit coupling rest on a further run, with no atom moved. All the others leave it out.", "The hull is built from a list of measured and predicted phases of these elements, in the same method. Most of those were relaxed by a learned potential and then loosely by DFT, which in a few left the potential's cell as it was.", "In our tests the cohesive energies of 22 transition metals missed by 0.4 eV per atom on average, and a compound carries its elements' errors in proportion.", "The states at the Fermi level are averaged over about 0.1 eV.", "Our list of phases has no other structure of this formula, so none was compared."], "values": {"formation_energy_eV_per_atom": -0.374, "energy_above_hull_meV_per_atom": 99, "cohesive_energy_eV_per_atom": 7.1, "band_gap_eV": 0.0, "states_at_fermi_level_per_eV_per_atom": 0.52, "unenhanced_sommerfeld_coefficient_mJ_per_K2_per_mol_of_atoms": 1.24, "density_g_per_cm3": 13.56, "volume_Å3_per_atom": 15.73, "magnetic_order": "none", "formation_energy_with_spin_orbit_eV_per_atom": -0.372, "band_gap_with_spin_orbit_eV": 0.0, "states_at_fermi_level_with_spin_orbit_per_eV_per_atom": 0.54, "dimensions_of_bonding": 3, "is_polar": true, "nearest_neighbours_Å": {"Ti–Ru": 2.72, "Ta–Ru": 2.73, "Ti–W": 2.73}, "neighbours": {"Ti": "4 Ru at 2.72 Å, 4 W at 2.73 Å, 2 Ta at 3.14 and 3.21 Å and 4 Ti at 3.15 Å", "Ta": "4 Ru at 2.73 Å, 4 W at 2.76 Å, 2 Ti at 3.14 and 3.21 Å and 4 Ta at 3.15 Å", "W": "4 Ti at 2.73 Å, 4 Ta at 2.76 Å, 2 Ru at 3.14 and 3.21 Å and 4 W at 3.15 Å", "Ru": "4 Ti at 2.72 Å, 4 Ta at 2.73 Å, 2 W at 3.14 and 3.21 Å and 4 Ru at 3.15 Å"}, "lowest_mixture_of_other_formulas": [{"formula": "TiRu", "space_group": "Pm-3m", "share_of_atoms": 0.5, "formation_energy_eV_per_atom": -0.839, "structure_is_from": "the Materials Project"}, {"formula": "TaW", "space_group": "Imma", "share_of_atoms": 0.5, "formation_energy_eV_per_atom": -0.107, "structure_is_from": "OQMD"}], "energy_above_that_mixture_meV_per_atom": 99}, "structure": {"cell": {"a": 3.149, "c": 6.347}, "sites": [["Ti", "1a", 0, 0, 0], ["Ta", "1a", 0, 0, 0.4942], ["W", "1b", 0.5, 0.5, 0.7519], ["Ru", "1b", 0.5, 0.5, 0.2462]], "relaxed_in": "r²SCAN", "before_relaxation": {"source": "a calculated one from the Alexandria database", "space_group": "P4mm", "cell": {"a": 3.162, "c": 6.381}, "sites": [["Ti", "1a", 0, 0, 0], ["Ta", "1a", 0, 0, 0.4959], ["W", "1b", 0.5, 0.5, 0.7532], ["Ru", "1b", 0.5, 0.5, 0.2461]]}}, "notes_on_the_results": {"notes": ["The formation energy is relative to ω-Ti (lower in r²SCAN than its usual form), bcc Ta, bcc W and hcp Ru.", "No lower state came from starting with parallel or opposed spins."]}, "run_times": {"relaxation_and_ground_state": ["The learned potential PET-MAD, first guess at the structure, which DFT may not use (4 atoms): 16 s on 4 vCPUs (AMD EPYC).", "r²SCAN single point, 10 runs: from 6 s (4 atoms, 486 k-points, spin-polarised, light settings) to 79 s (8 atoms, 256 k-points, spin-polarised, light settings) on 4 vCPUs, summing to 3.6 min.", "r²SCAN relaxation (4 atoms, 576 k-points, 6 steps): 17 s on 4 vCPUs (Intel Xeon).", "r²SCAN relaxation (4 atoms, 3,150 k-points, 6 steps): 22 s on 16 vCPUs (Intel Xeon).", "r²SCAN single point with band energies (4 atoms, 648 k-points, bands at 306 k-points): 17 s on 4 vCPUs (Intel Xeon).", "r²SCAN single point with density of states (4 atoms, 2,250 k-points): 13 s on 4 vCPUs (AMD EPYC).", "r²SCAN+SOC single point with density of states (4 atoms, 2,250 k-points): 18 s on 16 vCPUs (AMD EPYC).", "Together these used 29 vCPU-minutes."]}}